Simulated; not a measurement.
{"formula": "SrB2O4", "space_group": "Pbcn", "property": "point defect", "of": {"defect": "interstitial Sr"}, "method": {"name": "r²SCAN supercell at one k-point, searched from several starting structures in PBEsol, relaxed in VASP, given its energies by single points in our DFT code, corrected for its size, and set against HSE06's band edges", "program": "VASP 6.6.1 for the supercells' structures, with our DFT code for their energies, our DFT code for the band edges and the permittivity, and pydefect 0.10.1 for the correction", "known_error": "This sort of defect wasn't checked systematically, but donors' levels deeper than 0.1 eV were 0.4 eV from measured ones on average, and anion vacancies' 0.6 eV; formation energies were 0.5 eV off for Schottky and Frenkel pairs, nearly all in halides, and a like calculation of neutral oxygen vacancies was 0.8 eV off. All those tests but the oxygen vacancies' had VASP's energies for the supercells, and not our DFT code's. The cells weren't relaxed again in our DFT code, which would usually change the energies only slightly. A capture's relaxation and emission peak are more sensitive to that."}, "notes": ["Charges from +2 to 0 were calculated, in a supercell of 112 atoms whose images lie 10.9 Å apart. There, at one mean-value k-point, away from Γ, VASP relaxed eight defect structures with PBEsol, and then, with r²SCAN, the best at each charge that the defect held. A relaxation stops, often at its first step in the second functional, once it is predicted to gain under 4 meV more in the first or 8 meV in the second, and that gain is counted. One that runs out of steps may have up to 50 meV left. The size correction (after Kumagai and Oba) uses a static permittivity of 5.4 to 7.4 by axis.", "Only its likeliest places were calculated, so a lower one may have been missed. Only the nearest neighbours are listed, so longer bonds may be left out. HSE06 often makes so wide a gap too narrow, by a few tenths of an eV or, in the widest, by over 2 eV, so levels may lie further from one edge or both than is given, and one just inside the true gap may be missed. The edges' error also passes into the formation energies of charged states, and of those with a shallow or localised carrier.", "The remaining notes are on the crystal's structure and ground state.", "A real form can lie above another if it is made at high pressure or temperature. DFT can also misrank two forms, as r²SCAN puts rutile above anatase, and hcp Co above bcc.", "The gap in r²SCAN is typically 20 to 30% too narrow, by our tests."], "caution": "Some of these results are doubtful; see the notes after them.", "structure": {"cell": {"a": 12.033, "b": 4.343, "c": 6.583}, "sites": [["Sr", "4c", 0, 0.2382, 0.25], ["B", "8d", 0.1943, 0.3305, 0.6262], ["O", "8d", 0.091, 0.2364, 0.5944], ["O", "8d", 0.2112, 0.3503, 0.1471]], "relaxed_in": "r²SCAN", "starting_structure": "a measured one from the Crystallography Open Database"}, "values": {"host_band_gap_eV": 6.83, "stable_charges": [2, 1, 0], "further_charges_may_be_stable": true, "transition_levels": [{"charges": "+2/+1", "above_valence_band_eV": 5.09, "below_conduction_band_eV": 1.74}, {"charges": "+1/0", "above_valence_band_eV": 5.4, "below_conduction_band_eV": 1.43}], "formation_energy_with_fermi_level_at_valence_band_top_eV": {"+2": -3.99, "+1": 1.1, "0": 6.5}, "formation_energy_with_fermi_level_in_mid_gap_eV": 2.84, "growth_for_these_energies": {"favours_the_defect": "most", "chemical_potentials_from_elements_at_0_K_eV": {"Sr": -2.44}, "in_equilibrium_with": ["solid SrB₆ from the Materials Project", "solid Sr₃(BO₃)₂ from the Materials Project"]}, "opposite_growth": {"chemical_potentials_from_elements_at_0_K_eV": {"Sr": -5.85}, "in_equilibrium_with": ["O₂ gas at 1000 K and 1 bar", "solid SrB₄O₇ from the Materials Project"], "adds_to_formation_energy_eV": 3.4}, "unpaired_electrons": {"+2": 0, "+1": 1, "0": 0}, "capture_of_a_carrier": {"charge_before": 1, "captures": "hole", "zero_phonon_line_eV": 5.09, "relaxation_energy_eV": null, "mean_phonon_energy_meV": null, "huang_rhys_factor": null, "classical_barrier_to_nonradiative_capture_eV": null, "emission_peak_if_radiative_eV": null, "emission_width_at_300_K_eV": null}}, "ground_state": {"method": "r²SCAN", "program": "our DFT code", "energy_above_hull_meV_per_atom": 7, "magnetic_order": "none"}, "notes_on_the_results": {"notes": ["Aligned by the mean electrostatic potential, HSE06's valence-band top lies 0.86 eV below r²SCAN's, and its conduction-band bottom 0.35 eV above r²SCAN's, whose gap is 5.62 eV with the supercell's settings. Unless it is said below, a deep level stays put while those edges move, so its depth changes by that edge's shift.", "The formation energies and levels are from single points in our DFT code with r²SCAN, at the same k-point, on the structures that VASP relaxed: the perfect cell's and the defect's at charges of +2, +1 and 0. The elements' energies are our DFT code's too, as the chemical potentials are. The structures, the spins, the orbitals that decide which states count and the relaxation that follows a capture are VASP's. So are r²SCAN's own gap and band edges above, and the energy by which the perfect crystal traps a carrier, which therefore compares only roughly with the energies here.", "At a charge of +2, it has 7 O at 2.35 to 2.76 Å and 3 B at 2.60 to 2.82 Å, and one B atom has moved 0.9 Å away from it. At a charge of +1, with one unpaired electron and 72% of the atoms' spin on one B, one Sr and one O, it has 7 O at 2.37 to 2.85 Å and 3 B at 2.54 to 2.81 Å. At a charge of 0, it has 8 O at 2.41 to 2.93 Å and 4 B at 2.45 to 2.84 Å, and 2 O atoms have moved 0.6 to 0.7 Å away from it.", "From its element at 0 K, whatever else that would form, it costs 2.44 eV less.", "At a charge of +1 the defect can capture a hole from the valence-band top, which frees 5.09 eV. The energy that the atoms then give to phonons is too sensitive to the small forces that were left on the initial structure, so it isn't given, and nor is what follows from it. Any error in HSE06's gap passes into these energies. The hole is taken from its band's edge, though by this method it first traps itself in this crystal, by 1.02 eV, which would lower the zero-phonon line by as much.", "No run was made at a negative charge, since the search stops where PBEsol shows no level of the defect's own for more electrons, so such a state isn't ruled out.", "O₂ is taken as no richer than at 1000 K and 1 bar, and all else is at 0 K. With the Fermi level less than 2.00 eV above the valence-band top its energy is below zero, so it would form until it had pushed the Fermi level back.", "The remaining notes are on the crystal's structure and ground state.", "The crystal lies 7 meV per atom above another structure of this formula, one built by analogy with a form of SrB₂S₄, in space group P2_1/c."]}, "run_times": {"this_property": ["Our DFT code, r²SCAN single point, 5 runs: from 12 s (28 atoms, 24 k-points) to 46 s (113 atoms, 1 k-point, spin-polarised, charged cell) on 4 vCPUs (Intel Xeon), summing to 2.0 min.", "Our DFT code, HSE06 single point with band energies (28 atoms, 30 k-points, bands at 1 k-point): 88 s on 16 vCPUs (AMD EPYC).", "Our DFT code, r²SCAN single point with band energies (28 atoms, 64 k-points, bands at 4 k-points): 18 s on 4 vCPUs (AMD EPYC).", "Our DFT code, r²SCAN DFPT Γ-point phonons, permittivity and Born charges with their ground state (28 atoms, 24 k-points, further k-points of its own for the field's response): 5 s on one H100 GPU.", "pydefect, finite-size charge corrections, 10 runs: 2 to 3 s each on 4 vCPUs (AMD EPYC), summing to 26 s.", "Its runs, timed or not, include those on the perfect crystal, and any on an element, but not those behind its hull of competing phases."]}}